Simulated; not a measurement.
{"formula": "GeV4Se8", "space_group": "I-4m2", "property": "vacancy", "of": {"defect": "Ge vacancy", "charge": 0}, "method": {"name": "r²SCAN supercell, relaxed in a fixed cell", "program": "dft", "known_error": "In 25 pure metals the vacancy's energy was 0.3 eV from the measured one on average and up to 1.1 eV off; no alloy or metallic compound was checked, and of magnetic compounds only two oxides, whose O vacancies were 0.3 and 0.9 eV too high."}, "notes": ["It is in a ferromagnetic supercell of 52 atoms that repeats every 10.5 Å.", "In the compound the chemical potential of Ge is at most its element's, and wherever it is lower, the vacancy costs less by as much.", "The remaining notes are on the crystal's structure and ground state.", "Without a U, r²SCAN can turn an insulating sulfide or selenide with moments into a metal, as r²SCAN did GaV₄S₈ in our tests, though most such metals had no gap in HSE06 either.", "r²SCAN can give a metal moments that are too large, or that the real one lacks, and can choose the wrong order."], "structure": {"cell": {"a": 7.421, "c": 10.172}, "sites": [["Ge", "2a", 0, 0, 0], ["V", "8i", 0.2261, 0, 0.3982], ["Se", "8i", 0.244, 0, 0.6343], ["Se", "8i", 0.2742, 0, 0.1343]], "relaxed_in": "r²SCAN", "starting_structure": "a calculated one from the Materials Project"}, "values": {"formation_energy_with_its_atom_put_in_its_element_eV": 0.46, "the_same_with_no_atom_moved_eV": 1.19, "element_as": "Ge (space group Fd-3m)", "change_of_net_moment_muB": -2.4}, "ground_state": {"method": "r²SCAN", "program": "dft", "energy_above_hull_meV_per_atom": 0, "magnetic_order": "ferromagnetic"}, "notes_on_the_results": {"notes": ["Relaxing moves the nearest atoms: 4 Se by 0.13 Å outwards.", "A learned potential (PET-OMat) gave DFT its first guess, and found no other low minimum by pushing the atoms around this vacancy.", "The remaining notes are on the crystal's structure and ground state.", "The crystal's relaxation began in space group F-43m with 13 atoms in the primitive cell, and didn't keep that symmetry."]}, "run_times": {"this_property": ["The learned potential PET-OMat, relaxations of a supercell with a vacancy (51 atoms, 1 defect position): 29 s on 16 vCPUs (AMD EPYC).", "r²SCAN relaxation in a fixed cell, 2 runs (16 k-points, spin-polarised): 82 s (52 atoms, 7 steps) and 1.7 min (51 atoms, 9 steps) on 16 vCPUs (AMD EPYC).", "r²SCAN single point, 4 runs (spin-polarised): from 26 s (13 atoms, 588 k-points) to 2.5 min (51 atoms, 147 k-points) on 16 vCPUs (AMD EPYC), summing to 5.8 min.", "r²SCAN single point (13 atoms, 4×4×4 k-mesh, spin-polarised): 28 s on 4 vCPUs (AMD EPYC).", "Together these used 2.5 vCPU-hours.", "Its runs, timed or not, include those on the perfect crystal, but not any shared ones behind its element's energy."]}}